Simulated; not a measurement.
{"fragment": "TaBr2", "formula": "TaBr2", "face": "Al₃Ta(110)", "about": "Part of a network of reactions for the thermal atomic layer deposition of Al3Ta on itself. The slab was cut from the crystal at rev-vdW-DF2's lattice (a = 3.846, c = 8.550 Å), and is 8.1 Å thick, with its lowest 57% of atoms held and Al outermost. In rev-vdW-DF2 it had the lowest surface energy of 23 endings of 9 low-index faces that aren't polar, each in its smallest cell, at chemical potentials midway between those of the film's equilibria with its two neighbouring solids. In rev-vdW-DF2's tests of this slab with Cl, CO and an adatom, a finer k-mesh than the energies' moved an energy of adsorption by up to 0.01 eV (0.7%), a wider cell (where the site was the same) by 0.01 eV (0.6%), and more held layers by 0.04 eV (2.3%), where the percentages are of those energies' mean size.", "method": "Plane-wave PAW DFT. rev-vdW-DF2 made the structures and vibrations, from starts that learned potentials proposed, and r²SCAN+rVV10, optB88-vdW and RPBE are single points on those structures. optB88-vdW is close kin to rev-vdW-DF2, so their agreement shows little, and RPBE has no dispersion, so it binds large fragments too weakly. A star marks what is adsorbed. Each fragment is alone in its cell on a clean face, where a film that grows is crowded and rough. Energies are electronic, with no zero-point energy unless they say so. The slab is Al66Ta18, with its lowest 48 atoms held, in a cell of 1.40 nm² by 25 Å, with a dipole correction. Its k-mesh is 2×2 shifted for structures and 3×3 for energies, which are extrapolated from a Gaussian smearing of 0.2 eV. Each energy had a search for lower electronic states. rev-vdW-DF2's also tested for a magnet, and the other methods have spin only where it found one. Free molecules and solids were relaxed in rev-vdW-DF2 too, in cells and meshes of their own, and each method has one cutoff for them and the slab. Atoms count as bonded within 1.22 times the sum of their covalent radii plus 0.1 Å, and hollows of different stacking aren't told apart. Wavenumbers are with the slab held still, so by the reduced mass the stretch of a bond to one of its atoms is too low, by up to about half where that atom is much the lighter.", "search": "The learned potential PET-MAD relaxed 112 starts, which were made by docking it at random sites. It then tried 64 changes to the lowest. Another learned potential relaxed 144 more starts. DFT relaxed 5 of the proposed structures.", "known_errors": ["Against 9 binding energies of H, O and small molecules on Ru, Rh and Ir, derived from measurements, the mean absolute error was 0.33 eV (29% of the mean size) in rev-vdW-DF2, 0.49 (43%) in r²SCAN+rVV10, 0.33 (29%) in optB88-vdW and 0.29 (25%) in RPBE. In rev-vdW-DF2, all of them were too strong. RPBE's error is mostly that of NH₃ and two alkanes, which it binds too weakly or not at all. In rev-vdW-DF2, 7 differences between them of over 0.2 eV (0.61 on average) were 25% off, and 100% had the right sign. So rev-vdW-DF2 missed our pass mark (0.2 eV and 25%, with differences under 50% off and 85% right in sign). Trends between faces are barely tested. No measured case had a halogen, a precursor or a large ligand, or was on Mo or a compound.", "In all 26 whole reactions that were checked against tabulated enthalpies (of metal halides, carbonyls and RuO₄), all four methods put the way from the gaseous precursor to the film too far uphill, by a mean 1.6 to 1.9 eV a molecule (47% to 57% of the mean size). Their spread doesn't show this error, and how it's shared among the steps is unknown.", "A random 75 early fragments were searched again, about three times as hard and from another seed. In rev-vdW-DF2 that found a state over 0.1 eV lower (3% of a mean formation energy) in 6 of them, by at most 0.8 eV. The larger ones among them had had about 50 to 65 starts on PET-MAD, where later ones have 112."], "first_starts_that_became_something_else_on_PET-MAD": {"TaBr* + Br*": 1}, "formation_energy_eV": {"reaction": "Ta(solid) + 2 HBr(g) → TaBr2* + H2(g)", "rev-vdW-DF2": -2.41, "r²SCAN+rVV10": -2.5, "optB88-vdW": -2.59, "RPBE": -1.93, "range": "0.66 eV, 28% of their mean size (0.18 eV without RPBE)", "signs": "agree"}, "in_rev-vdW-DF2": {"bonded": "Ta to 4 Al and 1 Ta", "bonds_to_the_slab_Å": {"Ta1–Ta(s)": [2.69], "Ta1–Al(s)": [2.84, 2.84, 2.84, 2.84]}, "own_bonds_Å": {"Ta1–Br2": 2.51, "Ta1–Br3": 2.51}, "bader_charge_e": -0.53, "bader_charges_e": {"Ta1": 0.59, "Br2": -0.56, "Br3": -0.56}, "work_function_eV": {"clean": 4.01, "with_it": 4.62}, "d_band_centre_of_the_bonded_atoms_when_clean_eV": 0.47, "largest_move_of_a_slab_atom_Å": 0.1, "wavenumbers_cm-1": "23 25 31 53 56 94 123 214 219", "structure_Å": "Ta1 0.00 0.00 1.34; Br2 2.01 -0.03 2.85; Br3 -2.01 0.03 2.85; Ta(s) 0.00 0.00 -1.35; Al(s) -1.36 2.16 0.10; Al(s) 1.36 -2.16 0.10; Al(s) 1.36 2.16 0.10; Al(s) -1.36 -2.16 0.10"}, "run_times": ["a search for a fragment's poses with the learned potential PET-MAD (87 atoms): 285 s on 16 vCPUs (AMD EPYC).", "relaxations with a learned potential, and not DFT (87 atoms): 19 s on one shared H100.", "rev-vdW-DF2 relaxation of a slab, 6 runs (84 to 87 atoms): 35 to 250 s each on 16 vCPUs (AMD EPYC, Intel Xeon).", "rev-vdW-DF2 single point on a slab, with a search for lower electronic states, 3 runs (84 to 87 atoms): 18 to 308 s each on 16 vCPUs (AMD EPYC).", "r²SCAN+rVV10 single point on a slab, with a search for lower electronic states, 2 runs (84 to 87 atoms): 126 to 568 s each on 16 vCPUs (AMD EPYC, Intel Xeon).", "optB88-vdW single point on a slab, with a search for lower electronic states, 2 runs (84 to 87 atoms): 29 to 52 s each on 16 vCPUs (AMD EPYC).", "RPBE single point on a slab, with a search for lower electronic states, 2 runs (84 to 87 atoms): 28 to 111 s each on 16 vCPUs (AMD EPYC, Intel Xeon).", "rev-vdW-DF2 force constants of an adsorbate by finite differences in the DFT code (87 atoms): 245 s on 16 vCPUs (AMD EPYC)."]}